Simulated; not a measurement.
{"material": "amorphous SiO₂/largely crystalline HfO₂ with an oxide layer of 75% Ca and 25% W", "family": "dipole layers between amorphous silica and largely crystalline hafnia", "design": {"dopant": "W", "codopant": "Ca", "share": 75}, "added_cations_1e14_per_cm2": {"Ca": 5.44, "W": 1.81}, "method": "Learned potentials made this structure. NEP89 quenched the two films, and PET-MAD relaxed them, and then, with every mass set to 25 u, melted the middle of the stack at 5000 K, held it at 3200 K for 4.5 ps, cooled it to 1400 K in 9 ps and then to 100 K, and relaxed it. r²SCAN at 500 eV (PAW, Γ point, dipole correction) then relaxed it for up to 12 steps, towards 0.12 eV/Å. Atoms tagged 0 stayed where the potentials put them, and those tagged 2 moved as one body. The undoped stacks' and crystalline oxides' values were calculated beforehand in the DFT code, with the same PAW files. A threshold shift is the vacuum step of a blank, which is the same stack with a layer of HfO₂, less this stack's.", "check_against_measurements": "This method missed its check: for six elements, differences between mean shifts were 0.32 V off, where 0.25 was allowed and predicting no change gives 0.44. That supports a large change's direction, and not its size. The other quantities are unchecked. No measured shift was compared for Ca. No measured shift was compared for W.", "limits": "There is no silicon channel, gate metal or fixed charge, and the layer was put at the interface by hand. The potentials have no explicit long-range electrostatics. PET-MAD's energies favour large dipoles more than r²SCAN's do, so it probably exaggerates differences between layers. The slab's free faces can set its gap. The melt's height is fixed by an assumed volume for each oxide, which the added thickness mostly repeats.", "note": "This is one small glass. Its step scatters from glass to glass by 0.6 to 1.2 V, depending on the layer, so only the mean of many is a prediction. A state's shares are as the DFT code divides it among the atoms, and another division would give other shares.", "zero_of_the_shifts": "The blank only adds HfO₂ to HfO₂, which should shift nothing, yet its vacuum step lies 0.26 ± 0.05 V from that of the stack with no layer, for an unknown cause. So the zero of these shifts is unsure by about that much, and those from the blank were mostly more negative than the measured ones.", "threshold_shift_of_all_cells_V": {"mean": -0.67, "standard_error": 0.084, "cells": 128, "mean_from_the_stack_with_no_layer": -0.406}, "r2SCAN": {"vacuum_step_hafnia_less_silica_eV": -0.743, "slab_gap_eV": 3.823, "highest_filled_state_shares": {"Si": 0.01, "O": 0.94, "Hf": 0.04, "W": 0.0, "Ca": 0.02}, "lowest_empty_state_shares": {"Si": 0.0, "O": 0.41, "Hf": 0.02, "W": 0.53, "Ca": 0.05}, "threshold_shift_V": -0.498, "largest_force_left_eV_per_angstrom": 0.1, "dopants": {"Ca": {"effective_coordination_number": 4.34, "oxygen_bond_angstrom": 2.294, "share_of_its_oxygens_on_Si": 0.5, "share_of_its_oxygens_on_Hf": 0.35}, "W": {"effective_coordination_number": 4.09, "oxygen_bond_angstrom": 1.814, "share_of_its_oxygens_on_Si": 0.0, "share_of_its_oxygens_on_Hf": 0.44}}, "Si_O_Si_bridges": 42, "oxygens_on_one_Si": 12, "O_O_bonds": 0}, "structure_from_the_learned_potentials": {"cell_angstrom": [10.5, 10.5, 29.0], "elements": "Si Si O O O O Si Si O Si Si Si O O Si O O O O O Si Si Si O Si Si O O Si Si O Si O O O O O Si Si O O O O O O O O O O O Si O Si O O O Si O O O Si O O O O O O O O Si Si O O O O O Hf Hf Hf O O O Hf O O O O O Hf O Hf O Hf O O O O Hf O O Hf O Hf Hf Hf O O Hf Hf O Hf O O O O O Hf O O O O O Hf Hf Hf O Hf O Hf O O O O O O Hf O O O O O Hf O Hf O W O O O O O W O Ca O Ca O Ca O O O Ca Ca Ca", "tags": "11101110100010000010101010011111000100001110011001001010010111100110010111211111121212222121212112221222111211222212111221212112221111222222112111111111111111111111", "positions_angstrom": [[4.132, 6.98, 11.185], [8.282, 0.938, 9.168], [1.863, 5.687, 9.503], [2.651, 1.291, 7.178], [1.192, 7.776, 14.414], [7.451, 8.744, 12.961], [4.567, 7.745, 17.047], [8.625, 1.405, 6.069], [6.73, 4.452, 13.976], [2.862, 2.906, 7.108], [1.826, 6.92, 8.461], [10.411, 3.842, 6.019], [3.108, 6.284, 12.275], [6.499, 3.457, 7.342], [7.624, 4.631, 7.386], [4.256, 3.054, 6.187], [7.015, 5.874, 6.562], [8.949, 10.359, 5.646], [5.546, 7.276, 11.887], [7.37, 8.236, 5.52], [7.15, 7.672, 11.806], [3.783, 0.12, 7.216], [3.156, 4.72, 9.731], [3.461, 9.398, 6.184], [7.64, 4.751, 12.717], [7.291, 8.768, 8.727], [8.755, 1.414, 7.712], [3.27, 4.163, 13.891], [10.305, 3.58, 11.993], [8.065, 3.847, 10.122], [0.306, 2.054, 11.77], [6.243, 0.909, 16.292], [2.096, 7.242, 5.315], [6.136, 8.044, 7.836], [7.091, 1.838, 5.582], [1.788, 9.565, 16.391], [9.135, 4.276, 6.932], [0.604, 6.722, 5.803], [6.324, 7.329, 6.373], [3.176, 3.6, 8.567], [3.175, 7.859, 18.008], [9.392, 8.317, 15.675], [7.714, 2.298, 9.828], [7.843, 4.937, 8.95], [9.776, 2.42, 5.437], [7.444, 8.064, 10.22], [1.569, 8.37, 9.134], [1.421, 3.504, 6.602], [3.222, 7.095, 7.638], [9.08, 3.904, 13.081], [3.409, 7.758, 6.16], [8.639, 8.682, 7.767], [2.673, 4.698, 12.513], [4.869, 7.239, 5.651], [3.5, 8.469, 10.842], [10.0, 7.893, 5.538], [8.78, 8.806, 6.119], [1.77, 0.125, 10.428], [7.026, 10.352, 8.974], [2.176, 0.582, 14.281], [0.296, 0.492, 11.147], [7.052, 4.146, 11.344], [3.064, 3.917, 11.136], [5.224, 0.85, 6.991], [3.758, 9.966, 8.677], [9.626, 4.05, 10.592], [4.322, 5.876, 9.975], [0.204, 5.249, 5.182], [0.657, 6.54, 7.42], [2.649, 9.417, 9.773], [5.748, 2.313, 6.47], [9.577, 0.445, 10.02], [3.655, 2.558, 19.949], [6.173, 2.378, 20.166], [7.845, 2.518, 23.813], [8.515, 0.808, 18.205], [7.255, 5.836, 18.195], [4.69, 4.368, 19.683], [4.749, 7.745, 19.727], [4.992, 1.103, 15.344], [5.179, 6.456, 17.813], [2.595, 6.023, 23.806], [9.761, 7.707, 19.654], [10.287, 2.521, 23.755], [10.179, 1.003, 15.302], [7.847, 6.017, 23.808], [2.589, 9.522, 23.81], [10.241, 7.774, 21.799], [8.992, 7.77, 23.385], [3.507, 6.104, 19.942], [6.405, 9.518, 22.285], [0.906, 2.484, 20.129], [8.993, 0.767, 23.387], [0.804, 6.066, 20.095], [7.518, 4.265, 21.996], [8.583, 4.154, 17.973], [8.864, 9.526, 19.893], [3.739, 0.769, 23.386], [4.991, 0.768, 21.801], [7.52, 0.766, 21.999], [2.161, 2.56, 18.529], [4.992, 7.767, 21.799], [3.739, 7.771, 23.382], [3.741, 4.27, 23.387], [9.946, 0.776, 19.674], [6.175, 9.589, 20.132], [3.272, 4.275, 18.146], [1.156, 6.023, 22.279], [7.35, 9.637, 18.395], [6.099, 6.089, 20.142], [6.405, 6.017, 22.284], [7.519, 7.769, 21.997], [4.991, 4.268, 21.802], [10.242, 0.769, 21.8], [0.46, 7.622, 17.935], [10.288, 6.022, 23.753], [2.062, 5.938, 18.449], [1.027, 4.478, 12.638], [3.59, 9.481, 19.983], [2.269, 7.773, 21.991], [2.27, 0.772, 21.994], [0.855, 9.5, 20.068], [6.404, 2.515, 22.286], [7.395, 2.536, 18.499], [1.153, 9.523, 22.28], [8.88, 2.552, 19.961], [4.718, 0.767, 19.71], [10.283, 9.523, 23.755], [1.156, 2.521, 22.282], [2.594, 2.522, 23.811], [6.049, 4.091, 18.256], [7.383, 6.001, 16.271], [5.947, 0.936, 18.001], [1.97, 6.23, 16.427], [5.03, 9.518, 23.753], [8.992, 4.266, 23.383], [5.036, 2.518, 23.759], [5.038, 6.022, 23.759], [7.84, 9.518, 23.818], [2.27, 4.271, 21.996], [5.418, 8.842, 17.912], [9.939, 4.274, 19.657], [10.242, 4.267, 21.797], [2.121, 9.623, 18.526], [7.119, 10.033, 16.186], [1.342, 0.786, 15.805], [7.099, 2.333, 16.283], [7.947, 6.321, 12.36], [8.069, 7.788, 18.269], [0.802, 4.25, 18.162], [3.248, 0.776, 18.241], [0.347, 7.26, 15.876], [8.782, 5.936, 19.772], [9.18, 9.854, 13.929], [2.009, 2.416, 16.348], [7.026, 7.872, 15.155], [4.594, 7.947, 15.484], [1.546, 4.374, 15.34], [10.14, 5.678, 15.441], [0.768, 0.807, 18.064], [0.04, 9.99, 12.328], [3.057, 8.972, 14.194], [5.088, 3.317, 14.964], [8.368, 4.155, 15.599]]}, "structure_after_r2SCAN": {"cell_angstrom": [10.5, 10.5, 29.0], "elements": "Si Si O O O O Si Si O Si Si Si O O Si O O O O O Si Si Si O Si Si O O Si Si O Si O O O O O Si Si O O O O O O O O O O O Si O Si O O O Si O O O Si O O O O O O O O Si Si O O O O O Hf Hf Hf O O O Hf O O O O O Hf O Hf O Hf O O O O Hf O O Hf O Hf Hf Hf O O Hf Hf O Hf O O O O O Hf O O O O O Hf Hf Hf O Hf O Hf O O O O O O Hf O O O O O Hf O Hf O W O O O O O W O Ca O Ca O Ca O O O Ca Ca Ca", "tags": "11101110100010000010101010011111000100001110011001001010010111100110010111211111121212222121212112221222111211222212111221212112221111222222112111111111111111111111", "positions_angstrom": [[4.141, 6.976, 11.138], [8.282, 0.933, 9.167], [1.865, 5.689, 9.501], [2.651, 1.291, 7.178], [1.144, 7.835, 14.217], [7.38, 8.787, 12.878], [4.445, 7.81, 16.848], [8.625, 1.405, 6.069], [6.7, 4.481, 13.898], [2.862, 2.906, 7.108], [1.826, 6.92, 8.461], [10.411, 3.842, 6.019], [3.103, 6.29, 12.207], [6.499, 3.457, 7.342], [7.624, 4.631, 7.386], [4.256, 3.054, 6.187], [7.015, 5.874, 6.562], [8.949, 10.359, 5.646], [5.562, 7.241, 11.824], [7.37, 8.236, 5.52], [7.15, 7.673, 11.759], [3.783, 0.12, 7.216], [3.164, 4.725, 9.718], [3.461, 9.398, 6.184], [7.633, 4.778, 12.663], [7.291, 8.768, 8.727], [8.755, 1.414, 7.712], [3.222, 4.214, 13.854], [10.296, 3.587, 11.948], [8.062, 3.837, 10.103], [0.302, 2.066, 11.736], [6.129, 0.95, 16.106], [2.096, 7.242, 5.315], [6.136, 8.044, 7.836], [7.091, 1.838, 5.582], [1.645, 9.657, 16.182], [9.135, 4.276, 6.932], [0.604, 6.722, 5.803], [6.324, 7.329, 6.373], [3.176, 3.6, 8.567], [3.059, 7.942, 17.795], [9.31, 8.427, 15.474], [7.705, 2.287, 9.826], [7.843, 4.937, 8.95], [9.776, 2.42, 5.437], [7.475, 8.049, 10.187], [1.562, 8.377, 9.114], [1.421, 3.504, 6.602], [3.222, 7.095, 7.638], [9.062, 3.912, 13.024], [3.409, 7.758, 6.16], [8.639, 8.682, 7.767], [2.655, 4.722, 12.463], [4.869, 7.239, 5.651], [3.509, 8.465, 10.812], [10.0, 7.893, 5.538], [8.78, 8.806, 6.119], [1.753, 0.095, 10.462], [7.026, 10.352, 8.974], [2.036, 0.742, 14.137], [0.27, 0.489, 11.159], [7.038, 4.165, 11.301], [3.082, 3.913, 11.117], [5.224, 0.85, 6.991], [3.758, 9.966, 8.677], [9.624, 4.041, 10.544], [4.333, 5.873, 9.926], [0.204, 5.249, 5.182], [0.657, 6.54, 7.42], [2.639, 9.415, 9.769], [5.748, 2.313, 6.47], [9.58, 0.436, 10.0], [3.512, 2.639, 19.754], [6.021, 2.415, 19.973], [7.677, 2.592, 23.618], [8.383, 0.872, 18.024], [7.128, 5.89, 18.02], [4.537, 4.459, 19.486], [4.615, 7.827, 19.532], [4.896, 1.137, 15.135], [5.054, 6.515, 17.602], [2.427, 6.096, 23.611], [9.62, 7.78, 19.463], [10.118, 2.595, 23.56], [10.039, 1.199, 15.156], [7.679, 6.09, 23.613], [2.42, 9.596, 23.615], [10.072, 7.847, 21.604], [8.823, 7.844, 23.19], [3.36, 6.199, 19.74], [6.236, 9.592, 22.09], [0.748, 2.562, 19.932], [8.824, 0.841, 23.192], [0.651, 6.146, 19.905], [7.35, 4.338, 21.801], [8.446, 4.199, 17.816], [8.713, 9.594, 19.715], [3.57, 0.843, 23.191], [4.822, 0.842, 21.606], [7.352, 0.839, 21.804], [2.028, 2.643, 18.357], [4.823, 7.841, 21.604], [3.57, 7.844, 23.188], [3.573, 4.344, 23.192], [9.802, 0.845, 19.485], [6.02, 9.659, 19.937], [3.129, 4.362, 17.958], [0.987, 6.096, 22.084], [7.224, 9.695, 18.217], [5.947, 6.167, 19.944], [6.237, 6.09, 22.089], [7.351, 7.843, 21.802], [4.822, 4.342, 21.607], [10.074, 0.843, 21.605], [0.352, 7.727, 17.75], [10.119, 6.096, 23.558], [1.918, 6.025, 18.27], [1.008, 4.511, 12.561], [3.433, 9.542, 19.777], [2.1, 7.847, 21.796], [2.102, 0.846, 21.799], [0.702, 9.576, 19.872], [6.236, 2.589, 22.091], [7.249, 2.586, 18.337], [0.984, 9.596, 22.085], [8.726, 2.613, 19.793], [4.565, 0.832, 19.518], [10.115, 9.596, 23.56], [0.987, 2.595, 22.087], [2.425, 2.596, 23.616], [5.909, 4.152, 18.081], [7.314, 6.031, 16.112], [5.809, 0.979, 17.801], [1.861, 6.33, 16.253], [4.861, 9.592, 23.558], [8.824, 4.34, 23.188], [4.867, 2.592, 23.564], [4.869, 6.096, 23.564], [7.672, 9.592, 23.623], [2.101, 4.345, 21.801], [5.302, 8.908, 17.708], [9.796, 4.337, 19.47], [10.073, 4.341, 21.602], [1.972, 9.68, 18.33], [7.035, 10.099, 15.993], [1.196, 0.904, 15.66], [6.972, 2.383, 16.118], [7.964, 6.343, 12.323], [7.94, 7.852, 18.076], [0.659, 4.334, 17.961], [3.102, 0.843, 18.049], [0.264, 7.368, 15.664], [8.64, 6.003, 19.588], [8.939, 10.068, 13.879], [1.903, 2.511, 16.203], [6.934, 7.895, 15.022], [4.489, 8.018, 15.286], [1.448, 4.466, 15.219], [10.047, 5.785, 15.243], [0.634, 0.881, 17.865], [-0.058, 10.033, 12.356], [2.958, 9.151, 14.073], [5.03, 3.391, 14.897], [8.341, 4.18, 15.493]]}, "run_times": ["melt and quench of 2 cells with the learned potential PET-MAD, 64 runs (164 atoms): 2,000 to 4,723 s each on 4 vCPUs (AMD EPYC, Intel Xeon).", "r²SCAN relaxation, 128 runs (164 atoms): 108 to 701 s each on 16 vCPUs (AMD EPYC, Intel Xeon).", "HSE06 single point, 4 runs (164 atoms): 412 to 460 s each on 16 vCPUs (AMD EPYC)."]}